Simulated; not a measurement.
{"formula": "Ca2BiPtO6", "space_group": "P2_1/c", "property": "relaxed structure and formation energy", "method": {"name": "r²SCAN", "program": "dft", "known_error": "On oxides and halides in our tests, it missed measured formation enthalpies by 0.07 eV per atom and volumes by 1% on average. Its competing phases and elements may have used any of our builds. Put on one zero, their energies agreed within 0.13 meV per atom in nine of ten, but about one magnetic run in fifty ended in another state."}, "notes": ["A learned potential took the relaxation's first steps, and DFT finished it. No distortion of lower symmetry was looked for, except any that an order of spins or orbitals brings, so the crystal may be unstable against one.", "The hull is built from a list of measured and predicted phases of these elements, in the same method. Most of those were relaxed by a learned potential and then loosely by DFT, which in a few left the potential's cell as it was.", "In our tests the cohesive energies of 22 transition metals missed by 0.4 eV per atom on average, and a compound carries its elements' errors in proportion.", "Without spin–orbit coupling, which lowers free atoms of Tl, Pb, Bi and Po, the cohesive energy is too high.", "A label such as O1 counts that element's sites, in the structure's order.", "The formation energy is relative to fcc Ca, rhombohedral Bi, fcc Pt and O₂ molecules.", "Our list of phases has no other structure of this formula, so none was compared.", "Without a U, r²SCAN can turn an insulating oxide or halide with moments into a metal.", "r²SCAN can give a metal moments that are too large, or that the real one lacks, and can choose the wrong order."], "caution": "Some of these results are doubtful; see the notes after them.", "structure": {"cell": {"a": 5.582, "b": 5.834, "c": 9.668, "beta": 124.1}, "sites": [["Ca", "4e", 0.2736, 0.0641, 0.7519], ["Bi", "2a", 0, 0, 0], ["Pt", "2d", 0.5, 0, 0.5], ["O", "4e", 0.1436, 0.0527, 0.2665], ["O", "4e", 0.2713, 0.6882, 0.0634], ["O", "4e", 0.3876, 0.2106, 0.0657]], "relaxed_in": "r²SCAN", "before_relaxation": {"source": "a calculated one from the Alexandria database", "space_group": "P2_1/c", "cell": {"a": 5.66, "b": 5.905, "c": 9.812, "beta": 124.11}, "sites": [["Ca", "4e", 0.2738, 0.0627, 0.7508], ["Bi", "2a", 0, 0, 0], ["Pt", "2d", 0.5, 0, 0.5], ["O", "4e", 0.1425, 0.0562, 0.2691], ["O", "4e", 0.2791, 0.6899, 0.0663], ["O", "4e", 0.3925, 0.2161, 0.0721]]}}, "values": {"formation_energy_eV_per_atom": -1.844, "energy_above_hull_meV_per_atom": 61, "cohesive_energy_eV_per_atom": 4.76, "band_gap_eV": 0.0, "states_at_fermi_level_per_eV_per_atom": 0.08, "unenhanced_sommerfeld_coefficient_mJ_per_K2_per_mol_of_atoms": 0.18, "density_g_per_cm3": 7.39, "volume_Å3_per_atom": 13.03, "magnetic_order": "ferromagnetic", "kind_of_order_is_decided_in_this_method": false, "net_moment_μB_per_formula_unit": 0.98, "formation_energy_with_spin_orbit_eV_per_atom": -1.809, "band_gap_with_spin_orbit_eV": 0.0, "states_at_fermi_level_with_spin_orbit_per_eV_per_atom": null, "dimensions_of_bonding": 3, "is_polar": false, "nearest_neighbours_Å": {"Pt–O": 2.02, "Bi–O": 2.22, "Ca–O": 2.33}, "neighbours": {"Ca": "8 O at 2.33 to 2.94 Å [1 more O at 3.43 Å]", "Bi": "6 O (2 at 2.22 and 4 at 2.25 Å) [BiO₆ octahedron, angles 86 to 94°]", "Pt": "6 O (4 at 2.02 and 2 at 2.03 Å) [PtO₆ octahedron, angles 87 to 93°]", "O1": "1 Pt at 2.03 Å, 1 Bi at 2.25 Å and 2 Ca at 2.33 and 2.38 Å", "O2": "1 Pt at 2.02 Å, 1 Bi at 2.22 Å and 3 Ca (1 at 2.34, 1 at 2.58 and 1 at 2.94 Å)", "O3": "1 Pt at 2.02 Å, 1 Bi at 2.25 Å and 3 Ca (1 at 2.35, 1 at 2.58 and 1 at 2.86 Å)"}, "shortest_distances_of_other_pairs_Å": {"Ca–Pt": 3.23, "Ca–Bi": 3.25, "Ca–Ca": 3.87}, "lowest_mixture_of_other_formulas": [{"formula": "CaPtO3", "space_group": "Cmcm", "share_of_atoms": 0.429, "formation_energy_eV_per_atom": -1.793, "structure_is_from": "the Materials Project"}, {"formula": "Ca4Bi2O9", "space_group": "P2_1/c", "share_of_atoms": 0.357, "formation_energy_eV_per_atom": -2.258, "structure_is_by_analogy": true}, {"formula": "CaBi2O4", "space_group": "C2/c", "share_of_atoms": 0.133, "formation_energy_eV_per_atom": -1.875, "structure_is_from": "the Materials Project"}, {"formula": "Bi3Pt3O11", "space_group": "Pn-3", "share_of_atoms": 0.081, "formation_energy_eV_per_atom": -0.992, "structure_is_from": "the Materials Project"}], "energy_above_that_mixture_meV_per_atom": 61}, "notes_on_the_results": {"notes": ["The values with spin–orbit coupling rest on a further run, with no atom moved and the spins started along c. All the others leave it out. In our tests on four compounds of Pb, formation energies lay 0.12 eV per atom below measured enthalpies on average without the coupling, and 0.03 below with it. The states vary steeply with energy near the Fermi level, so their average can be far from the density at that level itself.", "The states at the Fermi level are averaged over about 0.1 eV. Its bands overlap so little that this average may be what gives it most of them, so they and the Sommerfeld coefficient are only rough.", "A rougher run with slight opposed spins ended close enough in energy to parallel spins that those may not be the lowest, so the kind of order isn't decided.", "Through its 8 O, Ca shares faces with 1 Bi and 1 Pt, edges with 4 Ca, 2 Bi and 2 Pt, and corners with 6 Ca, 1 Bi and 1 Pt. Through its 6 O, Bi shares faces with 2 Ca, edges with 4 Ca, and corners with 2 Ca and 6 Pt. Through its 6 O, Pt shares faces with 2 Ca, edges with 4 Ca, and corners with 2 Ca and 6 Bi.", "It has no gap, as the valence and conduction bands overlap, by at least 0.17 eV.", "With spin–orbit coupling it has no gap, as the valence and conduction bands, of both spins together, overlap by at least 0.09 eV. Without it there is none, as they overlap by at least 0.17 eV. The two overlaps come from different k-points, so a change in them needn't all be the coupling's."]}, "run_times": {"relaxation_and_ground_state": ["The learned potential PET-MAD, first guess at the structure, which DFT may not use (20 atoms): 12 s on 4 vCPUs (Intel Xeon).", "r²SCAN single point (20 atoms, 36 k-points, spin-polarised): 16 s on 4 vCPUs (AMD EPYC).", "r²SCAN relaxation, 2 runs (20 atoms, 150 k-points, 6 steps): 23 s and 33 s (spin-polarised) on 16 vCPUs (AMD EPYC).", "r²SCAN single point (20 atoms, 96 k-points, light settings): 16 s on 4 vCPUs (AMD EPYC).", "r²SCAN single point, 10 runs: from 9 s (20 atoms, 96 k-points, spin-polarised, light settings) to 32 s (20 atoms, 350 k-points, spin-polarised) on 16 vCPUs (AMD EPYC), summing to 3.2 min.", "r²SCAN single point with band energies, 3 runs (20 atoms, 350 k-points, spin-polarised): from 32 s (bands at 10 k-points) to 46 s (bands at 226 k-points) on 16 vCPUs (AMD EPYC), summing to 1.9 min.", "r²SCAN single point with density of states (20 atoms, 72 k-points, 576-point k-mesh for the density of states, spin-polarised): 28 s on 16 vCPUs (AMD EPYC).", "r²SCAN+SOC single point with density of states (20 atoms, 72 k-points, 576-point k-mesh for the density of states): 1.7 min on 16 vCPUs (AMD EPYC).", "r²SCAN+SOC single point with band energies (20 atoms, 72 k-points, bands at 14 k-points): 44 s on 16 vCPUs (AMD EPYC).", "Together these used 2.4 vCPU-hours."]}}